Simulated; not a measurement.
{"formula": "Cu2BeSnSe4", "space_group": "I-4", "property": "infrared spectrum", "method": {"name": "r²SCAN, from the harmonic vibrations at Γ and the Born charges", "program": "dft", "known_error": "In our tests of r²SCAN on 200 measured infrared and Raman lines of 41 crystals, half of the frequencies were within 1.6% and nine in ten within 7%, soft ones worst, but no intensity was compared with a measurement."}, "notes": ["By symmetry, the optical modes are 3A, seen in Raman spectra alone; and 6B + 6E, seen in both Raman and infrared spectra.", "Only a few kinds of bond are examined in naming a mode's motion, so it may also stretch others.", "The lines are at their harmonic, transverse frequencies. Stability away from Γ wasn't calculated. Intensities are areas, averaged over directions and for a mole of the formula as it's written. A relative one has the largest as 100, and is null where symmetry forbids the line. Brackets give the direction of the field that is absorbed. Only the main shares of the kinetic energy are given.", "The values leave out spin–orbit coupling.", "The remaining notes are on the crystal's structure and ground state.", "r²SCAN puts Cu's and Ag's filled d levels too high, so such a compound's gap is typically 0.6 to 1.1 eV too narrow, and can close."], "structure": {"cell": {"a": 5.593, "c": 11.016}, "sites": [["Cu", "2a", 0, 0, 0], ["Cu", "2c", 0, 0.5, 0.25], ["Be", "2b", 0, 0, 0.5], ["Sn", "2d", 0, 0.5, 0.75], ["Se", "8g", 0.224, 0.2507, 0.3871]], "relaxed_in": "r²SCAN", "starting_structure": "a calculated one, made by putting other elements into a structure from the Materials Project or the Crystallography Open Database and relaxing it with the learned potential PET-OMat"}, "values": {"infrared_active_lines": 12, "strongest_line_cm-1": 456, "its_intensity_km_per_mol": 796, "total_intensity_km_per_mol": 1785, "highest_polar_longitudinal_frequency_cm-1": 467, "lines": [{"frequency_cm-1": 66, "symmetry": "E (⊥ c)", "relative_intensity": 0, "raman_active": true, "kinetic_energy": "Cu 52%, Se 37%"}, {"frequency_cm-1": 86, "symmetry": "B (∥ c)", "relative_intensity": 0, "raman_active": true, "kinetic_energy": "Cu 38%, Sn 32%, Se 28%"}, {"frequency_cm-1": 95, "symmetry": "B (∥ c)", "relative_intensity": 0, "raman_active": true, "kinetic_energy": "Cu 70%, Se 26%"}, {"frequency_cm-1": 98, "symmetry": "E (⊥ c)", "relative_intensity": 2, "raman_active": true, "kinetic_energy": "Se 41%, Cu 30%, Sn 27%"}, {"frequency_cm-1": 156, "symmetry": "E (⊥ c)", "relative_intensity": 11, "raman_active": true, "kinetic_energy": "Cu 61%, Se 35%", "motion": "stretches Cu–Se"}, {"frequency_cm-1": 176, "symmetry": "A", "relative_intensity": null, "raman_active": true, "kinetic_energy": "Se 100%"}, {"frequency_cm-1": 179, "symmetry": "A", "relative_intensity": null, "raman_active": true, "kinetic_energy": "Se 100%"}, {"frequency_cm-1": 180, "symmetry": "B (∥ c)", "relative_intensity": 11, "raman_active": true, "kinetic_energy": "Se 49%, Cu 41%", "motion": "stretches Cu–Se"}, {"frequency_cm-1": 184, "symmetry": "B (∥ c)", "relative_intensity": 6, "raman_active": true, "kinetic_energy": "Se 71%, Cu 28%", "motion": "stretches Cu–Se"}, {"frequency_cm-1": 188, "symmetry": "E (⊥ c)", "relative_intensity": 4, "raman_active": true, "kinetic_energy": "Se 65%, Cu 35%", "motion": "stretches Cu–Se"}, {"frequency_cm-1": 195, "symmetry": "A", "relative_intensity": null, "raman_active": true, "kinetic_energy": "Se 100%"}, {"frequency_cm-1": 224, "symmetry": "E (⊥ c)", "relative_intensity": 27, "raman_active": true, "kinetic_energy": "Se 61%, Sn 39%"}, {"frequency_cm-1": 236, "symmetry": "B (∥ c)", "relative_intensity": 12, "raman_active": true, "kinetic_energy": "Se 66%, Sn 34%"}, {"frequency_cm-1": 436, "symmetry": "B (∥ c)", "relative_intensity": 51, "raman_active": true, "kinetic_energy": "Be 94%", "motion": "stretches Be–Se"}, {"frequency_cm-1": 456, "symmetry": "E (⊥ c)", "relative_intensity": 100, "raman_active": true, "kinetic_energy": "Be 94%", "motion": "stretches Be–Se"}]}, "ground_state": {"method": "r²SCAN", "program": "dft", "energy_above_hull_meV_per_atom": 18, "magnetic_order": "none"}, "notes_on_the_results": {"notes": ["The Born charges, as means over directions and each element's atoms, are 0.91 for Cu, 1.71 for Be, 3.02 for Sn and −1.64 for Se. A line's dipole needn't follow from the mean Born charges, since their principal values run from −2.33 to −1.06 for Se."]}, "run_times": {"this_property": ["r²SCAN DFPT Γ-point phonons, permittivity and Born charges with their ground state (8 atoms, 245 k-points, further k-points of its own for the field's response): 78 s on 16 vCPUs (AMD EPYC)."]}}